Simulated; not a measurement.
{"formula": "TbRh3C", "space_group": "Pm-3m", "property": "optical response and colour of a metal", "method": {"name": "r²SCAN", "program": "our DFT code", "known_error": "In our tests on 21 metals, its reflectance near 633 nm missed the measured one by 4 percentage points in the median, but by 19 to 28 in copper, TiN and AuAl₂, and in an earlier test by 38 in VN."}, "notes": ["The spectrum is that of independent particles, without local fields or spin–orbit coupling. The free electrons' damping isn't calculated, but taken as 0.1 eV. The transitions between bands are smeared by 0.1 eV, and their lifetimes, which would smooth peaks and dips, are left out.", "A reflectance is a flat surface's at normal incidence, and the colour is that of its mirror reflection in daylight. They and ε are means over polarisations. The film is free-standing and has that mean ε, and the sunlight is AM1.5G. The sphere is far smaller than the wavelength, and a value for a range is a mean over photon energy. The dip is the lowest clear local minimum from 390 to 750 nm, and its place is only rough.", "The 4f electrons of Tb are held in the core, so every transition from or to them is missing.", "The lowest plasmon is taken as the first energy at which ε₁ rises through zero with an ε₂ under 2, or under 5 if that zero is sharp. The strongest peak of energy loss can lie far higher.", "The remaining notes are on the crystal's structure and ground state.", "Tb is calculated as trivalent, with its 4f electrons held in the core, so their moment and levels are left out. Its PAW file is pslibrary's, regenerated with an added f projector that was set by agreement with VASP."], "values": {"unscreened_plasma_energy_of_free_electrons_eV": 2.19, "lowest_plasmon_eV": 7.7, "interband_onset_eV": null, "reflectance_percent": {"450 nm": 52, "550 nm": 55, "633 nm": 50, "650 nm": 49}, "permittivity_at_633_nm": {"ε1": 16, "ε2": 21}, "dip_in_reflectance": {"wavelength_nm": 740, "reflectance_percent": 48}, "interband_ε2": {"0.5 eV": 19, "0.75 eV": 22, "1 eV": 24, "1.25 eV": 26, "1.5 eV": 23, "2 eV": 22, "3 eV": 17, "5 eV": 13}, "colour_CIELAB": {"L*": 79, "a*": -6, "b*": 0, "C*": 6}, "sunlight_absorbed_by_an_opaque_piece_percent": 48, "daylight_through_a_10_nm_film_percent": 16, "absorption_of_a_small_sphere_in_water_um2_per_um3": {"400 to 700 nm": 10, "700 to 1350 nm": 3.6}, "mean_interband_ε2_from_800_to_2500_nm": 23}, "structure": {"cell": {"a": 4.151}, "sites": [["Tb", "1a", 0, 0, 0], ["Rh", "3c", 0, 0.5, 0.5], ["C", "1b", 0.5, 0.5, 0.5]], "relaxed_in": "r²SCAN", "starting_structure": "a calculated one from the Materials Project"}, "ground_state": {"method": "r²SCAN", "program": "our DFT code", "energy_above_hull_meV_per_atom": 12, "magnetic_order_without_4f_moments": "none"}, "notes_on_the_results": {"notes": ["The mean ε₁ first rises through zero at 0.30 eV, but with an ε₂ of 30 that is too damped to count as a plasmon. The lowest zero that is sharp, or has little loss, is the plasmon at 7.70 eV.", "Up to 8 eV, the mean ε₂ of the transitions between bands has local peaks of 28 at 1.2 eV, 31 at 2.4 eV and 17 at 4.6 eV. It is already over 1 at 0.3 eV, the lowest energy that is looked at, so no onset is given. A clear window, in which it stays under 1 just above the plasmon, is looked for only where the plasmon lies under 5 eV.", "Between 0.5 and 5 eV, a small sphere of it in water absorbs with its most prominent peak at 3.48 eV, where its cross-section for each volume is 30 μm² per μm³ and ε is 1.2 + 10i. By 5 eV that cross-section has risen further, to 43. The sphere's plasmon needs ε₁ near −3.5 and a small ε₂."]}, "run_times": {"this_property": ["Our DFT code, r²SCAN single point with independent-particle optics (5 atoms, 864 k-points, 43 empty bands): 76 s on 4 vCPUs (AMD EPYC)."]}}